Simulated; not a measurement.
{"formula": "Ca2FeNi3Ge4", "space_group": "P-4m2", "property": "surface energy and work function", "of": {"face": "(1 0 1)", "terminations": ["2 Ca, with NiGe at 0.94 Å beneath it as cut", "FeGe, with NiGe at 0.49 Å beneath it as cut"]}, "method": {"name": "r²SCAN on a slab", "program": "dft", "known_error": "In our r²SCAN tests on four faces of Fe and Ni, work functions were 0.25 to 1.0 eV too low, and Fe's mean surface energy matched measurement; other magnets' are untested."}, "notes": ["The slab was started in the crystal's magnetic order, and no other was tried at the face.", "The surface stress is rough: in our test on one face of a metal, it went from 0.8 to 1.9 N/m with the mesh and the thickness.", "The moments are sizes, for each element's outermost atoms, however deep those lie. Each is within a sphere whose radius is about 0.4 of its atom's shortest bond, so a change in that bond at the face changes the value by that alone.", "The cut breaks 18.4 Ca–Ge (3.10 to 3.20 Å), 11.5 Ca–Ni (3.09 to 3.26 Å), 6.9 Ca–Fe (3.23 to 3.27 Å), 6.9 Ni–Ge (2.39 to 2.43 Å), 4.6 Fe–Ni (2.86 Å) and 2.3 Fe–Ge (2.42 Å) bonds per nm², for the two new faces together.", "The slab's two sides differ, so its energy and stress are their means, and any pair of numbers is in the order of the terminations.", "The slab is bare and stoichiometric. A learned potential (PET-OMat) chose its cut and starting positions, from which r²SCAN relaxed it, with its middle held. A reconstruction may have been missed, and no other thickness was tried.", "The remaining notes are on the crystal's structure and ground state.", "r²SCAN puts the magnetic metals Cr, Fe and Co too low in energy beside many of their compounds, so one that has been made can seem unstable, most of all where that element is among its competing phases.", "r²SCAN can give a metal moments that are too large, or that the real one lacks, and can choose the wrong order."], "caution": "The crystal's structure or ground state is in some doubt; see the notes after the results.", "structure": {"cell": {"a": 4.037, "c": 10.019}, "sites": [["Ca", "2g", 0, 0.5, 0.2543], ["Fe", "1a", 0, 0, 0], ["Ni", "1b", 0.5, 0.5, 0], ["Ni", "2g", 0, 0.5, 0.6263], ["Ge", "1c", 0.5, 0.5, 0.5], ["Ge", "1d", 0, 0, 0.5], ["Ge", "2g", 0, 0.5, 0.866]], "relaxed_in": "r²SCAN", "starting_structure": "a calculated one from the Alexandria database", "slab": {"atoms": 60, "thickness_A": 11.3, "surface_cell": {"a": 8.04, "b": 10.81, "gamma": 90.0}}}, "values": {"mean_surface_energy_J_per_m2": 1.3, "work_function_eV": [2.33, 4.59], "mean_tensile_surface_stress_averaged_over_directions_N_per_m": 0.8, "outer_atoms_move_out_from_slab_middle_A": [{"Ca": -0.22}, {"Fe": -0.37, "Ge": 0.0}], "moment_within_spheres_of_topmost_atoms_μB": [{"Fe": 2.69}, {"Fe": 2.79}], "their_moment_within_spheres_in_the_crystal_μB": [{"Fe": 2.62}, {"Fe": 2.62}]}, "ground_state": {"method": "r²SCAN", "program": "dft", "energy_above_hull_meV_per_atom": 49, "magnetic_order": "antiferromagnetic"}, "notes_on_the_results": {"notes": ["Another cut of this face gives 1.25 J/m², as the mean of its two sides.", "The remaining notes are on the crystal's structure and ground state.", "In its magnetic order, a distortion strains the crystal by up to 0.4% and shifts atoms by up to 0.02 Å, which is averaged out in the structure that is given."]}, "run_times": {"this_property": ["The learned potential PET-OMat, first guess at the structure, which DFT may not use (20 atoms): 7 s on 4 vCPUs (AMD EPYC).", "The learned potential PET-OMat, screening and relaxations of candidate slabs, 3 runs (at most 96 atoms): from 38 s (1 face) to 2.8 min (8 faces) on 16 vCPUs (AMD EPYC), summing to 5.3 min.", "r²SCAN relaxation in a fixed cell, 5 runs (spin-polarised, cell with vacuum): from 97 s (40 atoms, 45 k-points, 4 steps) to 8.9 min (60 atoms, 20 k-points, 5 steps) on 16 vCPUs, summing to 26 min.", "r²SCAN single point, 9 runs (spin-polarised): from 1.9 min (40 atoms, 7×7×7 k-mesh) to 10 min (60 atoms, 35 k-points, cell with vacuum) on 16 vCPUs, summing to 53 min.", "Together these used 23 vCPU-hours.", "These runs were for 5 cuts of its faces together."]}}